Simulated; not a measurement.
{"material": "Ta₂AlC on InAlAs₂(110)", "family": "metallic compounds on III–V and II–VI semiconductors", "design": {"semiconductor": "InAlAs2", "face": "(110)", "contact": "Ta2AlC"}, "name": "Ta₂AlC on InAlAs₂(110)", "semiconductor": "InAlAs2", "semiconductor_face": "(110)", "contact": "Ta2AlC", "contact_structure": "MAX phase", "contact_space_group": "P6_3/mmc", "spin": "none, so any magnetic order is left out", "terminating_element": null, "segregated_element": null, "method": "Periodic cells of alternating semiconductor and contact, each with two interfaces and its own orientation of the contact, which takes the strain. The learned potential PET-MAD chose each cell's endings and arrangement. Our DFT code then relaxed all but the semiconductor's middle in r²SCAN (PAW, 480 eV). A barrier joins r²SCAN's Fermi level to the bulk's HSE06 band edges through the electrostatic potential in that middle, with spin–orbit coupling in the valence edge. It and the interface energy are means of the cell's two interfaces. The interface energy is against the bulk semiconductor and the strained contact, whose strain energy is the learned potential's, at the chemical potentials given, which are in the middle of any range that is left free, and against the pure element for any added atoms. That with no reservoir has each cell at the potentials that favour it least, of those that the two crystals allow with the difference between the two mixed elements held as given. A relaxation has settled once its forces are under 0.12 eV/Å and the next step promises under 0.03 eV, or once they are under 0.35 eV/Å and two steps have gained under 0.03 eV.", "check_against_measurements": {"summary": "This method failed its comparison with measurements on such contacts. Against 47 published barriers of cleanly laid contacts on III–V crystals, nearly all pure metals and two on an antimony-covered face, it was 0.30 eV off (root mean square), and 0.19 eV too low on average. The difference between two contacts on one crystal was 0.22 eV off, which is worse than the 0.17 eV of predicting none, though the difference between two semiconductors under one metal did beat that. These compounds, the ordered alloys and interface energies are unchecked. So these values are this method's, and aren't known to be a real contact's.", "properties": {}}, "notes": ["with one cell, the barrier is that of the arrangement found, and another search could give a different one", "arsenic's chemical potential is against its layers as r²SCAN relaxed them, which lie much further apart than in grey arsenic", "every interface is clean and at 0 K; the search lets the outer 3 to 4 Å of each crystal mix, which for a reactive metal can take up most or all of the contact, as that may be only 11 Å thick", "the search is short and can miss the lowest arrangement, and the barriers have no image lowering or band bending", "the k-mesh is shifted to leave out the zone's centre, so states at a band's very edge aren't sampled; a negative barrier means that the Fermi level lies in the band, and its size is rough", "VASP supplied the band edges' small steps from the k-mesh to the true extrema, and the spin–orbit shift", "the two mixed elements' chemical potentials differ as the energies of formation of InAs and AlAs do, or as nearly as the contact allows", "InAlAs₂ is an ordered crystal, which stands for the alloy with equal parts"], "electron_barrier_eV": 0.09, "hole_barrier_eV": 1.27, "hse06_band_gap_eV": 1.36, "interface_energy_J_per_m2": 0.88, "interface_energy_with_no_reservoir_J_per_m2": 1.3, "values_are": "means over the cells", "cells_without_a_result": 0, "barrier_standard_error_eV": 0.14, "barrier_standard_error_is": "from the 0.14 eV by which such a contact's cells usually scatter", "chemical_potentials_against_the_elements_eV": {"In": -0.37, "Al": -0.85, "As": -0.37, "Ta": -0.41, "C": -0.82}, "cells": [{"contact_face": "(0001)", "contact_strains_percent": [4.0, -4.1], "area_angstrom2": 98.1, "formula": "C36Al48As51In25Ta72", "electron_barrier_eV": 0.09, "hole_barrier_eV": 1.27, "interface_energy_J_per_m2": 0.88, "k_mesh": [4, 2, 1], "largest_force_eV_per_angstrom": 0.039, "relaxation_settled": true, "thickest_mixed_layer_angstrom": 0.0, "contact_atoms": 132, "contact_atoms_over_3.6_angstrom_from_the_semiconductors": 102, "structure_from_the_learned_potential": {"lattice_angstrom": [[0.0, 5.901, 0.0], [-16.622, 0.0, 0.0], [2.743, -1.676, 44.202]], "species": ["Ta", "Ta", "Ta", "Ta", "Ta", "Ta", "Ta", "Ta", "Ta", "Ta", "Ta", "Ta", "C", "C", "C", "C", "C", "C", "C", "C", "C", "C", "C", "C", "Ta", "Ta", "Ta", "Ta", "Ta", "Ta", "Ta", "Ta", "Ta", "Ta", "Ta", "Ta", "As", "As", "As", "As", "As", "As", "Al", "Al", "Al", "Al", "In", "As", "As", "As", "As", "In", "In", "In", "Al", "Al", "As", "Al", "Al", "As", "As", "As", "As", "As", "As", "As", "In", "In", "In", "In", "Al", "As", "Al", "As", "Al", "As", "Al", "As", "As", "As", "As", "As", "In", "In", "In", "In", "Al", "As", "Al", "As", "Al", "As", "Al", "As", "As", "As", "As", "As", "In", "In", "In", "In", "Al", "As", "Al", "As", "Al", "As", "Al", "As", "As", "As", "As", "In", "As", "In", "In", "In", "Al", "As", "As", "Al", "As", "As", "Al", "Al", "In", "In", "In", "In", "In", "As", "As", "As", "As", "As", "Ta", "Ta", "Ta", "Ta", "Ta", "Ta", "Ta", "Ta", "Ta", "Ta", "Ta", "Ta", "C", "C", "C", "C", "C", "C", "C", "C", "C", "C", "C", "C", "Ta", "Ta", "Ta", "Ta", "Ta", "Ta", "Ta", "Ta", "Ta", "Ta", "Ta", "Ta", "Al", "Al", "Al", "Al", "Al", "Al", "Al", "Al", "Al", "Al", "Al", "Al", "Ta", "Ta", "Ta", "Ta", "Ta", "Ta", "Ta", "Ta", "Ta", "Ta", "Ta", "Ta", "C", "C", "C", "C", "C", "C", "C", "C", "C", "C", "C", "C", "Ta", "Ta", "Ta", "Ta", "Ta", "Ta", "Ta", "Ta", "Ta", "Ta", "Ta", "Ta", "Al", "Al", "Al", "Al", "Al", "Al", "Al", "Al", "Al", "Al", "Al", "Al"], "cartesian_positions_angstrom": [[-6.467, 2.664, -16.292], [-6.474, 5.639, -16.282], [-9.247, 1.208, -16.278], [-14.785, 1.19, -16.28], [-3.683, 1.204, -16.262], [-3.676, 4.122, -16.26], [-14.79, 4.121, -16.269], [-12.009, 2.66, -16.281], [-12.006, 5.638, -16.276], [-9.256, 4.139, -16.261], [-0.921, 2.647, -16.241], [-0.933, 5.615, -16.229], [-8.325, 5.635, -15.049], [-5.509, 4.138, -15.052], [-13.827, 5.618, -15.051], [0.018, 4.118, -15.003], [-11.076, 4.149, -15.02], [-5.53, 1.222, -15.007], [-2.758, 5.602, -14.99], [-13.834, 2.644, -15.017], [-8.284, 2.654, -14.992], [-11.06, 1.21, -14.986], [-2.735, 2.649, -14.958], [0.041, 1.188, -14.954], [-7.321, 4.162, -13.863], [-4.577, 5.643, -13.841], [-15.608, 5.589, -13.804], [-12.87, 4.132, -13.827], [-10.136, 5.637, -13.743], [-1.771, 4.12, -13.708], [-12.921, 1.182, -13.717], [-4.593, 2.691, -13.693], [-1.824, 1.158, -13.69], [-10.124, 2.69, -13.715], [-7.386, 1.168, -13.703], [-15.652, 2.662, -13.683], [-6.474, 2.771, -11.861], [-12.014, 2.742, -11.818], [-3.754, 1.122, -11.739], [-0.881, 2.585, -11.737], [-14.709, 1.015, -11.657], [-9.258, 1.257, -11.68], [-3.615, 4.436, -11.617], [-8.541, 4.798, -11.594], [-0.565, 5.485, -11.578], [-12.183, 5.534, -11.576], [-14.563, 3.065, -9.567], [-0.011, 4.729, -9.296], [-12.456, 4.727, -9.266], [-4.053, 4.305, -9.243], [-8.362, 4.39, -9.21], [-10.524, 2.883, -9.398], [-6.234, 2.879, -9.222], [-1.862, 2.88, -9.188], [-4.123, 5.83, -7.301], [-8.386, 5.875, -7.265], [-14.547, 1.495, -7.374], [-16.528, 5.956, -7.203], [-12.535, 5.988, -7.195], [-6.239, 1.212, -7.265], [-10.432, 1.34, -7.291], [-2.042, 1.247, -7.221], [-12.467, 4.554, -5.194], [-8.311, 4.554, -5.194], [-4.156, 4.554, -5.194], [0.0, 4.554, -5.194], [-14.545, 2.951, -5.194], [-10.389, 2.951, -5.194], [-6.233, 2.951, -5.194], [-2.078, 2.951, -5.194], [-12.467, 0.0, -3.117], [-14.545, 1.348, -3.117], [-8.311, 0.0, -3.117], [-10.389, 1.348, -3.117], [-4.156, 0.0, -3.117], [-6.233, 1.348, -3.117], [0.0, 0.0, -3.117], [-2.078, 1.348, -3.117], [-12.467, 4.554, -1.039], [-8.311, 4.554, -1.039], [-4.156, 4.554, -1.039], [0.0, 4.554, -1.039], [-14.545, 2.951, -1.039], [-10.389, 2.951, -1.039], [-6.233, 2.951, -1.039], [-2.078, 2.951, -1.039], [-12.467, 0.0, 1.039], [-14.545, 1.348, 1.039], [-8.311, 0.0, 1.039], [-10.389, 1.348, 1.039], [-4.156, 0.0, 1.039], [-6.233, 1.348, 1.039], [0.0, 0.0, 1.039], [-2.078, 1.348, 1.039], [-12.467, 4.554, 3.117], [-8.311, 4.554, 3.117], [-4.156, 4.554, 3.117], [0.0, 4.554, 3.117], [-14.545, 2.951, 3.117], [-10.389, 2.951, 3.117], [-6.233, 2.951, 3.117], [-2.078, 2.951, 3.117], [-12.467, 0.0, 5.194], [-14.545, 1.348, 5.194], [-8.311, 0.0, 5.194], [-10.389, 1.348, 5.194], [-4.156, 0.0, 5.194], [-6.233, 1.348, 5.194], [0.0, 0.0, 5.194], [-2.078, 1.348, 5.194], [-16.597, 4.48, 7.253], [-4.194, 4.464, 7.256], [-12.446, 4.666, 7.3], [-14.462, 3.034, 7.152], [-8.318, 4.619, 7.362], [-6.309, 2.982, 7.209], [-10.406, 3.015, 7.246], [-2.075, 2.929, 7.296], [-16.486, 5.828, 9.287], [-2.088, 1.0, 9.142], [-14.63, 1.491, 9.217], [-4.286, 5.792, 9.304], [-10.395, 1.389, 9.32], [-6.21, 1.437, 9.318], [-8.319, 6.002, 9.455], [-12.555, 5.949, 9.482], [-12.661, 4.044, 11.497], [-15.537, 2.557, 11.479], [-9.883, 2.549, 11.602], [-5.358, 2.329, 11.627], [-2.145, 1.19, 11.652], [-4.757, 5.31, 11.817], [-15.759, 5.428, 11.86], [-1.828, 3.941, 11.862], [-8.439, 5.418, 11.921], [-12.7, 0.979, 12.064], [-6.548, 5.409, 13.789], [-3.741, 3.901, 13.818], [-14.749, 0.99, 13.87], [-0.913, 5.409, 13.852], [-14.752, 3.961, 13.919], [-3.829, 0.948, 13.922], [-9.274, 3.955, 13.977], [-0.94, 2.464, 13.94], [-11.976, 2.515, 13.998], [-9.247, 0.981, 14.001], [-11.995, 5.442, 14.077], [-6.572, 2.457, 14.114], [-2.794, 5.384, 15.088], [-2.781, 2.442, 15.111], [-16.609, 3.946, 15.128], [-16.604, 0.984, 15.144], [-5.561, 3.944, 15.16], [-13.829, 2.475, 15.192], [-13.836, 5.437, 15.196], [-5.591, 0.962, 15.197], [-11.073, 1.015, 15.276], [-8.323, 5.419, 15.263], [-8.363, 2.468, 15.288], [-11.06, 3.958, 15.307], [-1.848, 0.965, 16.38], [-1.847, 3.938, 16.386], [-15.682, 2.469, 16.404], [-15.688, 5.425, 16.417], [-4.573, 2.464, 16.423], [-4.604, 5.394, 16.428], [-7.363, 3.963, 16.49], [-12.931, 3.952, 16.497], [-12.933, 1.016, 16.501], [-7.359, 0.974, 16.503], [-10.131, 5.433, 16.528], [-10.14, 2.478, 16.54], [-14.754, 3.94, 18.693], [-14.758, 0.994, 18.693], [-0.875, 5.408, 18.669], [-3.607, 3.93, 18.68], [-0.87, 2.456, 18.664], [-3.609, 0.984, 18.678], [-6.358, 5.412, 18.71], [-9.145, 3.949, 18.729], [-6.353, 2.466, 18.703], [-9.148, 0.993, 18.733], [-11.958, 5.421, 18.72], [-11.972, 2.474, 18.725], [-12.927, 3.943, 20.94], [-12.928, 0.99, 20.938], [-15.697, 5.415, 20.937], [-1.831, 3.937, 20.938], [-15.697, 2.464, 20.94], [-1.831, 0.988, 20.939], [-4.588, 5.414, 20.943], [-7.362, 3.94, 20.944], [-4.589, 2.463, 20.944], [-7.362, 0.991, 20.943], [-10.147, 5.418, 20.946], [-10.148, 2.468, 20.941], [-13.868, 5.415, 22.194], [-13.867, 2.464, 22.193], [-16.634, 0.987, 22.198], [-2.77, 5.413, 22.202], [-16.634, 3.938, 22.197], [-2.77, 2.462, 22.202], [-5.537, 0.988, 22.198], [-8.316, 5.416, 22.193], [-5.537, 3.939, 22.197], [-8.317, 2.464, 22.192], [-11.097, 0.99, 22.194], [-11.096, 3.94, 22.195], [-14.808, 3.938, 23.449], [-14.81, 0.987, 23.45], [-0.949, 5.412, 23.46], [-3.715, 3.939, 23.46], [-0.948, 2.463, 23.461], [-3.716, 0.989, 23.462], [-6.49, 5.415, 23.45], [-9.264, 3.94, 23.451], [-6.489, 2.465, 23.448], [-9.265, 0.991, 23.451], [-12.041, 5.414, 23.454], [-12.04, 2.464, 23.452], [-13.032, 3.93, 25.699], [-13.031, 0.985, 25.693], [-15.77, 5.407, 25.702], [-1.912, 3.936, 25.705], [-15.76, 2.458, 25.705], [-1.908, 0.984, 25.696], [-4.712, 5.414, 25.688], [-7.466, 3.938, 25.69], [-4.713, 2.471, 25.694], [-7.473, 0.993, 25.684], [-10.246, 5.415, 25.686], [-10.247, 2.465, 25.693]]}, "structure_relaxed_in_r2scan": {"lattice_angstrom": [[0.0, 5.901, 0.0], [-16.622, 0.0, 0.0], [2.768, -1.644, 44.229]], "species": ["Ta", "Ta", "Ta", "Ta", "Ta", "Ta", "Ta", "Ta", "Ta", "Ta", "Ta", "Ta", "C", "C", "C", "C", "C", "C", "C", "C", "C", "C", "C", "C", "Ta", "Ta", "Ta", "Ta", "Ta", "Ta", "Ta", "Ta", "Ta", "Ta", "Ta", "Ta", "As", "As", "As", "As", "As", "As", "Al", "Al", "Al", "Al", "In", "As", "As", "As", "As", "In", "In", "In", "Al", "Al", "As", "Al", "Al", "As", "As", "As", "As", "As", "As", "As", "In", "In", "In", "In", "Al", "As", "Al", "As", "Al", "As", "Al", "As", "As", "As", "As", "As", "In", "In", "In", "In", "Al", "As", "Al", "As", "Al", "As", "Al", "As", "As", "As", "As", "As", "In", "In", "In", "In", "Al", "As", "Al", "As", "Al", "As", "Al", "As", "As", "As", "As", "In", "As", "In", "In", "In", "Al", "As", "As", "Al", "As", "As", "Al", "Al", "In", "In", "In", "In", "In", "As", "As", "As", "As", "As", "Ta", "Ta", "Ta", "Ta", "Ta", "Ta", "Ta", "Ta", "Ta", "Ta", "Ta", "Ta", "C", "C", "C", "C", "C", "C", "C", "C", "C", "C", "C", "C", "Ta", "Ta", "Ta", "Ta", "Ta", "Ta", "Ta", "Ta", "Ta", "Ta", "Ta", "Ta", "Al", "Al", "Al", "Al", "Al", "Al", "Al", "Al", "Al", "Al", "Al", "Al", "Ta", "Ta", "Ta", "Ta", "Ta", "Ta", "Ta", "Ta", "Ta", "Ta", "Ta", "Ta", "C", "C", "C", "C", "C", "C", "C", "C", "C", "C", "C", "C", "Ta", "Ta", "Ta", "Ta", "Ta", "Ta", "Ta", "Ta", "Ta", "Ta", "Ta", "Ta", "Al", "Al", "Al", "Al", "Al", "Al", "Al", "Al", "Al", "Al", "Al", "Al"], "cartesian_positions_angstrom": [[-6.519, 2.638, -16.298], [-6.527, 5.622, -16.312], [-9.294, 1.168, -16.278], [-14.85, 1.165, -16.266], [-3.759, 1.167, -16.299], [-3.751, 4.086, -16.308], [-14.846, 4.088, -16.284], [-12.067, 2.642, -16.241], [-12.064, 5.62, -16.257], [-9.308, 4.095, -16.287], [-0.982, 2.621, -16.246], [-0.996, 5.592, -16.255], [-8.352, 5.602, -15.069], [-5.544, 4.117, -15.09], [-13.864, 5.599, -15.042], [-0.027, 4.096, -15.019], [-11.116, 4.131, -15.009], [-5.562, 1.194, -15.042], [-2.803, 5.569, -15.025], [-13.875, 2.62, -15.002], [-8.308, 2.625, -15.024], [-11.087, 1.184, -14.982], [-2.773, 2.622, -14.998], [-0.006, 1.164, -14.966], [-7.332, 4.14, -13.886], [-4.596, 5.614, -13.858], [-15.638, 5.554, -13.822], [-12.909, 4.117, -13.79], [-10.107, 5.6, -13.754], [-1.779, 4.079, -13.693], [-12.926, 1.166, -13.691], [-4.601, 2.66, -13.743], [-1.851, 1.129, -13.724], [-10.13, 2.655, -13.753], [-7.391, 1.136, -13.728], [-15.672, 2.649, -13.694], [-6.45, 2.782, -11.878], [-11.947, 2.732, -11.816], [-3.796, 1.122, -11.761], [-0.906, 2.445, -11.728], [-14.701, 1.004, -11.692], [-9.228, 1.305, -11.7], [-3.589, 4.487, -11.614], [-8.36, 4.918, -11.598], [-0.621, 5.444, -11.577], [-12.141, 5.569, -11.545], [-14.533, 3.017, -9.646], [0.026, 4.694, -9.296], [-12.476, 4.729, -9.253], [-4.053, 4.308, -9.227], [-8.371, 4.419, -9.22], [-10.538, 2.907, -9.394], [-6.248, 2.9, -9.241], [-1.855, 2.887, -9.184], [-4.109, 5.838, -7.306], [-8.37, 5.888, -7.269], [-14.542, 1.502, -7.366], [-16.515, 5.949, -7.216], [-12.53, 6.003, -7.193], [-6.229, 1.23, -7.268], [-10.42, 1.354, -7.282], [-2.028, 1.249, -7.213], [-12.467, 4.554, -5.194], [-8.311, 4.554, -5.194], [-4.156, 4.554, -5.194], [0.0, 4.554, -5.194], [-14.545, 2.951, -5.194], [-10.389, 2.951, -5.194], [-6.233, 2.951, -5.194], [-2.078, 2.951, -5.194], [-12.467, 0.0, -3.117], [-14.545, 1.348, -3.117], [-8.311, 0.0, -3.117], [-10.389, 1.348, -3.117], [-4.156, 0.0, -3.117], [-6.233, 1.348, -3.117], [0.0, 0.0, -3.117], [-2.078, 1.348, -3.117], [-12.467, 4.554, -1.039], [-8.311, 4.554, -1.039], [-4.156, 4.554, -1.039], [0.0, 4.554, -1.039], [-14.545, 2.951, -1.039], [-10.389, 2.951, -1.039], [-6.233, 2.951, -1.039], [-2.078, 2.951, -1.039], [-12.467, 0.0, 1.039], [-14.545, 1.348, 1.039], [-8.311, 0.0, 1.039], [-10.389, 1.348, 1.039], [-4.156, 0.0, 1.039], [-6.233, 1.348, 1.039], [0.0, 0.0, 1.039], [-2.078, 1.348, 1.039], [-12.467, 4.554, 3.117], [-8.311, 4.554, 3.117], [-4.156, 4.554, 3.117], [0.0, 4.554, 3.117], [-14.545, 2.951, 3.117], [-10.389, 2.951, 3.117], [-6.233, 2.951, 3.117], [-2.078, 2.951, 3.117], [-12.467, 0.0, 5.194], [-14.545, 1.348, 5.194], [-8.311, 0.0, 5.194], [-10.389, 1.348, 5.194], [-4.156, 0.0, 5.194], [-6.233, 1.348, 5.194], [0.0, 0.0, 5.194], [-2.078, 1.348, 5.194], [-16.614, 4.482, 7.24], [-4.18, 4.459, 7.245], [-12.45, 4.682, 7.302], [-14.465, 3.049, 7.158], [-8.322, 4.605, 7.34], [-6.298, 2.974, 7.225], [-10.42, 3.015, 7.259], [-2.074, 2.908, 7.317], [-16.503, 5.826, 9.289], [-2.094, 0.992, 9.156], [-14.649, 1.481, 9.204], [-4.28, 5.772, 9.32], [-10.397, 1.394, 9.319], [-6.201, 1.393, 9.295], [-8.323, 5.99, 9.443], [-12.565, 5.95, 9.537], [-12.556, 4.058, 11.511], [-15.451, 2.501, 11.513], [-9.781, 2.513, 11.605], [-5.575, 2.298, 11.666], [-2.165, 1.282, 11.663], [-4.763, 5.3, 11.833], [-15.775, 5.398, 11.851], [-1.897, 4.024, 11.87], [-8.479, 5.403, 11.899], [-12.608, 0.981, 12.024], [-6.527, 5.406, 13.815], [-3.748, 3.909, 13.859], [-14.775, 0.985, 13.864], [-0.952, 5.417, 13.878], [-14.79, 3.959, 13.9], [-3.826, 0.955, 13.943], [-9.248, 3.947, 13.974], [-0.974, 2.482, 13.935], [-11.988, 2.519, 13.993], [-9.204, 0.982, 13.99], [-12.015, 5.438, 14.075], [-6.567, 2.46, 14.163], [-2.788, 5.396, 15.136], [-2.769, 2.444, 15.168], [-16.596, 3.956, 15.148], [-16.595, 0.998, 15.149], [-5.541, 3.958, 15.188], [-13.819, 2.478, 15.181], [-13.822, 5.433, 15.202], [-5.556, 0.957, 15.225], [-11.05, 1.012, 15.237], [-8.298, 5.415, 15.242], [-8.346, 2.478, 15.311], [-11.042, 3.958, 15.273], [-1.782, 0.966, 16.406], [-1.788, 3.939, 16.405], [-15.632, 2.478, 16.417], [-15.626, 5.43, 16.413], [-4.542, 2.47, 16.458], [-4.549, 5.398, 16.445], [-7.346, 3.972, 16.499], [-12.883, 3.95, 16.515], [-12.884, 1.018, 16.502], [-7.337, 0.963, 16.503], [-10.119, 5.436, 16.503], [-10.13, 2.472, 16.506], [-14.698, 3.952, 18.703], [-14.689, 0.997, 18.696], [-0.823, 5.416, 18.683], [-3.571, 3.936, 18.69], [-0.824, 2.461, 18.672], [-3.569, 0.984, 18.688], [-6.34, 5.422, 18.728], [-9.152, 3.957, 18.739], [-6.339, 2.47, 18.715], [-9.14, 0.995, 18.744], [-11.917, 5.424, 18.727], [-11.918, 2.474, 18.736], [-12.884, 3.946, 20.952], [-12.885, 0.995, 20.954], [-15.65, 5.42, 20.939], [-1.788, 3.941, 20.929], [-15.649, 2.47, 20.936], [-1.788, 0.994, 20.931], [-4.55, 5.418, 20.933], [-7.327, 3.943, 20.943], [-4.554, 2.467, 20.932], [-7.33, 0.996, 20.949], [-10.104, 5.42, 20.965], [-10.107, 2.472, 20.963], [-13.863, 5.42, 22.212], [-13.862, 2.47, 22.211], [-16.626, 0.995, 22.205], [-2.769, 5.419, 22.2], [-16.627, 3.942, 22.202], [-2.77, 2.468, 22.199], [-5.543, 0.993, 22.203], [-8.316, 5.42, 22.217], [-5.544, 3.944, 22.201], [-8.315, 2.473, 22.216], [-11.095, 0.995, 22.219], [-11.096, 3.945, 22.219], [-14.841, 3.941, 23.47], [-14.841, 0.994, 23.47], [-0.984, 5.416, 23.465], [-3.76, 3.943, 23.465], [-0.986, 2.469, 23.467], [-3.76, 0.995, 23.466], [-6.532, 5.419, 23.473], [-9.302, 3.945, 23.487], [-6.53, 2.471, 23.476], [-9.301, 0.998, 23.484], [-12.071, 5.419, 23.486], [-12.07, 2.471, 23.484], [-13.053, 3.943, 25.722], [-13.049, 0.986, 25.714], [-15.799, 5.418, 25.709], [-1.955, 3.942, 25.7], [-15.794, 2.467, 25.711], [-1.946, 0.984, 25.692], [-4.732, 5.425, 25.687], [-7.504, 3.945, 25.712], [-4.73, 2.478, 25.695], [-7.508, 0.995, 25.705], [-10.271, 5.429, 25.714], [-10.273, 2.478, 25.721]]}}], "notes_on_the_results": {"notes": ["the search could add or remove atoms at the chemical potentials given, as if from a reservoir, and the interface energy includes what that gained; had the two crystals been their only source, with pure elements left over or the alloy's proportions shifted, the same cells would give 1.30 J/m², or less if those elements reacted in turn"]}, "run_times": ["structure search with the learned potential PET-MAD (232 atoms): 1,516 s on 16 vCPUs (AMD EPYC).", "r²SCAN relaxation in our DFT code (232 atoms): 774 s on 60 vCPUs (Intel Xeon).", "r²SCAN single point in our DFT code (232 atoms): 484 s on 60 vCPUs (AMD EPYC)."]}